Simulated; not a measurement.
{"formula": "Mn5SnCl12", "space_group": "C2/m", "property": "electric field gradients and quadrupole couplings", "method": {"name": "r²SCAN+U+rVV10 (U = 1.7 eV on Mn)", "program": "dft", "known_error": "In our tests on 74 crystals, none a known magnet or with a U, 83 quadrupole couplings lay typically 10% from the measured ones, but small ones can be far off, and in four salts with nearly degenerate d orbitals Fe's Mössbauer splittings were mostly 1.6 to 3 times too large."}, "notes": ["The gradients are for atoms at rest. Vzz is the tensor's principal value of largest size. A coupling is the size of eQVzz/h, for the isotope's tabulated quadrupole moment Q (Stone, IAEA, INDC(NDS)-0833, 2021). A site's number counts its element's sites in the structure's order.", "Spin–orbit coupling is left out, which can move the gradients at and beside Sn. In our tests it moved some heavy elements' by next to nothing, and Bi's in Bi₂Se₃ by over half.", "The gradients are those of the magnetic state, whose order, uneven filling of the orbitals or slight distortion can give a site a gradient or an asymmetry that the structure's symmetry forbids. Where it makes a site's atoms differ, the largest is given. An NQR line leaves out the hyperfine field of that order, which would split it.", "The remaining notes are on the crystal's structure and ground state.", "In our tests on five chlorides and bromides, the gap in r²SCAN with a U was up to 1.5 eV too narrow.", "r²SCAN+U+rVV10 can choose the wrong magnetic order, or give one to a crystal that really has none."], "caution": "The crystal's structure or ground state is in some doubt; see the notes after the results.", "values": {"sites": {"Mn1": {"Vzz_1e21_V_per_m2": 1.44, "asymmetry": 0.31, "isotope": "55Mn", "quadrupole_coupling_size_MHz": 11.5, "highest_NQR_line_MHz": 3.39}, "Mn2": {"Vzz_1e21_V_per_m2": 1.4, "asymmetry": 0.18, "isotope": "55Mn", "quadrupole_coupling_size_MHz": 11.2, "highest_NQR_line_MHz": 3.34}, "Mn3": {"Vzz_1e21_V_per_m2": -0.012, "asymmetry": 0.59, "isotope": "55Mn", "quadrupole_coupling_size_MHz": 0.093, "highest_NQR_line_MHz": 0.026}, "Sn": {"Vzz_1e21_V_per_m2": 3.24, "asymmetry": 0.01}, "Cl1": {"Vzz_1e21_V_per_m2": -1.87, "asymmetry": 0.52, "Vzz_axis": "at 49° to its shortest bond (to Mn)", "isotope": "35Cl", "quadrupole_coupling_size_MHz": 3.69, "highest_NQR_line_MHz": 1.93}, "Cl2": {"Vzz_1e21_V_per_m2": -2.98, "asymmetry": 0.01, "Vzz_axis": "at 59° to its shortest bond (to Mn)", "isotope": "35Cl", "quadrupole_coupling_size_MHz": 5.89, "highest_NQR_line_MHz": 2.95}, "Cl3": {"Vzz_1e21_V_per_m2": -3.6, "asymmetry": 0.01, "Vzz_axis": "at 59° to its shortest bond (to Mn)", "isotope": "35Cl", "quadrupole_coupling_size_MHz": 7.11, "highest_NQR_line_MHz": 3.55}, "Cl4": {"Vzz_1e21_V_per_m2": -1.85, "asymmetry": 0.52, "Vzz_axis": "at 49° to its shortest bond (to Mn)", "isotope": "35Cl", "quadrupole_coupling_size_MHz": 3.65, "highest_NQR_line_MHz": 1.91}}}, "structure": {"cell": {"a": 6.541, "b": 11.327, "c": 11.808, "beta": 100.64}, "sites": [["Mn", "2a", 0, 0, 0], ["Mn", "4g", 0, 0.3336, 0], ["Mn", "4h", 0, 0.1667, 0.5], ["Sn", "2d", 0, 0.5, 0.5], ["Cl", "4i", 0.1751, 0, 0.6261], ["Cl", "4i", 0.3735, 0, 0.1181], ["Cl", "8j", 0.1285, 0.1663, 0.8843], ["Cl", "8j", 0.2255, 0.3165, 0.6261]], "relaxed_in": "r²SCAN+U+rVV10 (U = 1.7 eV on Mn)", "starting_structure": "a calculated one from the Alexandria database"}, "ground_state": {"method": "r²SCAN+U+rVV10", "program": "dft", "energy_above_hull_meV_per_atom": 27, "magnetic_order": "ferrimagnetic", "kind_of_order_is_decided_in_this_method": false}, "notes_on_the_results": {"notes": ["By Löwdin's projections, Cl1's p orbital along the axis of Vzz holds 1.88 electrons, and the two across it 1.83 each on average; Cl2's p orbital along the axis of Vzz holds 1.90 electrons, and the two across it 1.87 each on average; Cl3's p orbital along the axis of Vzz holds 1.90 electrons, and the two across it 1.86 each on average. These counts move charge from anions to cations, so they compare only between sites with like neighbours, and to about 0.03 electron. In our tests an imbalance of under 0.2 electron followed the gradient poorly.", "The remaining notes are on the crystal's structure and ground state.", "The magnetic order is undecided, since the lowest states are too close to rank with confidence."]}, "run_times": {"this_property": ["r²SCAN+U+rVV10 single point with electric field gradients (18 atoms, 96 k-points, spin-polarised): 87 s on 16 vCPUs (Intel Xeon).", "r²SCAN+U+rVV10 single point (18 atoms, 96 k-points, spin-polarised): 2.0 min on 16 vCPUs (Intel Xeon).", "Together these used 56 vCPU-minutes."]}}